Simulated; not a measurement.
{"formula": "ScIn(BO3)2", "space_group": "R-3", "property": "point defect", "of": {"defect": "Mg on In's site"}, "method": {"name": "HSE06 supercell at one k-point, with the atoms held where r²SCAN left them after a search in PBEsol, and corrected for its size", "program": "VASP 6.6.1, with our DFT code for the band gap and the permittivities, and pydefect 0.10.1 for the correction", "known_error": "Only two deep acceptors' levels were checked, which were 0.06 and 0.13 eV deeper than measured; it binds localised holes less deeply than our study in r²SCAN, by up to 2 eV in the widest gaps."}, "notes": ["Charges from +1 to −1 were calculated, in a supercell of 80 atoms whose images lie 9.6 Å apart. There, at one mean-value k-point, away from Γ, VASP relaxed eight defect structures with PBEsol, and then, with r²SCAN, the best at each charge that the defect held. A relaxation stops, often at its first step in the second functional, once it is predicted to gain under 4 meV more in the first or 8 meV in the second, and that gain is counted. One that runs out of steps may have up to 50 meV left. The size correction (after Kumagai and Oba) uses a static permittivity of 10.4 to 10.9 by axis.", "Only the nearest neighbours are listed, so longer bonds may be left out.", "The remaining notes are on the crystal's structure and ground state.", "The gap in r²SCAN is typically 20 to 30% too narrow, by our tests."], "caution": "Some of these results are doubtful; see the notes after them.", "values": {"host_band_gap_eV": 5.97, "stable_charges": [0, -1], "further_charges_may_be_stable": true, "transition_levels": [{"charges": "0/-1", "above_valence_band_eV": null, "below_conduction_band_eV": null}]}, "structure": {"cell": {"a": 4.804, "c": 15.387}, "sites": [["Sc", "3a", 0, 0, 0], ["In", "3b", 0, 0, 0.5], ["B", "6c", 0, 0, 0.2503], ["O", "18f", 0.0084, 0.2907, 0.7493]], "relaxed_in": "r²SCAN", "starting_structure": "a calculated one, made by putting other elements into a structure from the Materials Project or the Crystallography Open Database and relaxing it with the learned potential PET-OMat"}, "ground_state": {"method": "r²SCAN", "program": "our DFT code", "energy_above_hull_meV_per_atom": 0, "magnetic_order": "none"}, "notes_on_the_results": {"notes": ["VASP then ran HSE06 on two of the defect's structures and on the perfect cell, with the atoms held. Those are the states that were stable in r²SCAN or might become so, and the hybrid hasn't tested any other charge. The valence-band top is the perfect cell's highest level, moved by r²SCAN's step from its k-point to the true top, and the gap of 6.0 eV is HSE06's by our DFT code.", "As the Fermi level rises through the gap, the defect's charge goes from 0 to −1. (0/−1) isn't settled: at a charge of 0, the study in r²SCAN, with self-interaction taken out, traps its hole, and the hybrid binds it less than that study does, and by under 0.6 eV if at all, on a structure from that study. It isn't known whether the defect can turn positive.", "Counting from the valence-band top, the study from r²SCAN's energies, in the same gap, has (0/−1) at 1.19 eV. That study's energy at a charge of 0 isn't plain r²SCAN's, whose self-interaction tends to spread a carrier. The trapped hole's energy is taken from its orbital, as calculated in the same structure without that carrier.", "At a charge of −1, it has 6 O at 2.14 Å, where In had 6 O at 2.18 Å.", "With self-interaction taken out, the study in r²SCAN traps a hole 1.19 eV from the valence-band top, at a charge of 0. Methods can differ by half an eV or more on such a carrier, even on one structure.", "These further numbers aren't settled. A state at a charge of 0 isn't counted, since a carrier is bound less than in r²SCAN with its self-interaction taken out. If it is counted, then by HSE06's own states, at 0 and −1, (0/−1) lies 0.57 eV above the valence-band top.", "No starting structure put a second hole into the first one's distortion, so a state with two may lie lower than any here, which would deepen its level or add one.", "HSE06 often makes so wide a gap too narrow, by a few tenths of an eV or, in the widest, by over 2 eV, so levels may lie further from one edge or both than is given, and one just inside the true gap may be missed."]}, "run_times": {"this_property": ["Our DFT code, r²SCAN single point (10 atoms, 100 k-points): 7 s on 4 vCPUs (Intel Xeon Platinum 8488C).", "Our DFT code, HSE06 single point with band energies (10 atoms, 4×4×4 k-mesh, bands at 1 k-point): 16 s on 16 vCPUs (AMD EPYC).", "Our DFT code, r²SCAN single point with band energies (10 atoms, 196 k-points, bands at 4 k-points): 6 s on 4 vCPUs (Intel Xeon).", "Our DFT code, r²SCAN DFPT Γ-point phonons, permittivity and Born charges with their ground state (10 atoms, 100 k-points, further k-points of its own for the field's response): 15 s on 16 vCPUs (AMD EPYC).", "pydefect, finite-size charge corrections, 12 runs: 2 to 4 s each on 4 vCPUs (AMD EPYC), summing to 33 s.", "Its runs, timed or not, include those on the perfect crystal, and the semilocal search for the defect's structures."]}}